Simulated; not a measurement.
{"material": "amorphous Sn₇₅W₁₃In₁₂ oxide", "family": "amorphous oxide semiconductors", "design": {"base": "Sn", "second": "W", "second_percent": 13, "third": "In", "third_percent": 12, "fourth": null, "fourth_percent": 0}, "nominal_atomic_percent": {"In": 3.91, "O": 67.43, "Sn": 24.43, "W": 4.23}, "method": "One cell of this glass, which learned potentials quenched from the melt and DFT then relaxed. One cell's values scatter about the glass's. Springs kept the hot anions from pairing. So fast a quench leaves more disorder than a real glass has, and the composition may really crystallise or unmix. VASP then calculated the cells in r²SCAN+rVV10 at one k-point, without spin. A cell counts as relaxed if no force is over 0.15 eV/Å. A learned potential proposes how the ions follow a strain or a field, and directions in which it slides are pinned. That can leave one cell's modulus a fifth too high. The moduli are Voigt's averages, an upper bound. Neighbours are counted within 1.32 times the cation's usual distance to its three nearest anions, and their means are over the cations. The mean bond length averages each kind of bond's median. The formation energy is from the elements' crystals and molecules, whose runs had their own cutoff and k-meshes, with no correction. The electrons' responses are plain r²SCAN's. The spectrum is of independent electrons on a finer mesh, with the empty bands raised by HSE06's shift. Tauc's line is fitted where α is 30,000 to 200,000 per cm, and no gap is given where it ends well below the cells' lowest transitions. The index is at 633 nm, from ε∞ in a finite field, with that spectrum's dispersion.", "check_against_measurements": {"summary": "Against measurements on dense films and bulk glasses of oxides and oxynitrides, this method's mean error, and its root-mean-square error in a change, were: density 1% low and 5% (45 cases); Young's modulus 18% low and 21% (29 cases); index 1% high and 3% (34 cases); dielectric constant κ 3% low and 37% (76 cases); Tauc gap 13% low and 23% (31 cases, and 1 with no value). Over amorphous materials of all sorts, they were 1% high and 2% for 50 bond lengths, and 1% high and 13% for 53 coordination numbers. No formation energy or thermal conductivity was compared.", "properties": {"density": {"bar": "met", "least_change_taken_as_resolved": "12%"}, "Young's modulus": {"bar": "missed, with an error in a change of 21% (23% among films), against a bar of 11% and 64% for predicting no change", "least_change_taken_as_resolved": "26%"}, "refractive index": {"bar": "missed, with an error in a change of 4.1% among films, against a bar of 3.5% and 19% for predicting no change", "least_change_taken_as_resolved": "7%"}, "dielectric constant κ": {"bar": "missed, with an error in a change of 37% (45% among films), against a bar of 15% and 90% for predicting no change", "least_change_taken_as_resolved": "57%"}, "mean bond length": {"bar": "missed, with an error in a change of 2.7% among films, against a bar of 2% and 22% for predicting no change", "least_change_taken_as_resolved": "4%"}, "mean coordination number": {"bar": "missed, with an error in a change of 13% (15% among films), against a bar of 10% and 69% for predicting no change", "least_change_taken_as_resolved": "17%"}}}, "atoms_in_the_cell": {"In": 4, "O": 69, "Sn": 24, "W": 5}, "density_g_per_cm3": 6.337, "youngs_modulus_gpa": 108.917, "mean_coordination": 5.697, "mean_bond_length_angstrom": 2.043, "formation_energy_ev_per_atom": -1.817, "bulk_modulus_gpa": 89.658, "shear_modulus_gpa": 41.971, "failures": [], "structure_from_the_learned_potential": {"cubic_cell_side_angstrom": 11.207, "positions_angstrom": {"In": [[3.164, 2.971, 4.828], [10.538, 6.341, 8.599], [9.764, 0.295, 5.538], [1.73, 7.004, 10.833]], "O": [[4.633, 3.348, 6.454], [9.229, 7.097, 7.117], [3.771, 7.834, 1.945], [8.658, 5.289, 9.464], [9.469, 2.311, 5.034], [8.566, 0.802, 0.817], [10.477, 2.15, 2.614], [3.456, 5.629, 6.831], [7.511, 9.288, 0.25], [4.769, 2.604, 3.555], [8.793, 10.878, 7.414], [1.413, 3.563, 5.751], [6.819, 0.267, 10.055], [0.242, 5.057, 7.29], [6.897, 9.201, 8.053], [4.976, 9.329, 10.409], [4.034, 9.025, 7.332], [1.377, 6.614, 1.699], [2.854, 5.089, 4.176], [11.105, 1.405, 6.945], [5.716, 6.86, 10.568], [4.712, 10.171, 1.565], [5.319, 10.836, 4.425], [5.535, 5.311, 5.036], [0.583, 7.882, 9.251], [2.934, 2.942, 0.866], [10.291, 10.126, 10.714], [7.696, 2.897, 10.041], [5.749, 4.343, 8.706], [5.069, 5.655, 2.386], [6.868, 2.14, 7.759], [0.508, 0.178, 1.387], [0.647, 8.945, 3.034], [5.974, 3.937, 0.747], [5.767, 6.732, 7.561], [3.017, 1.007, 5.74], [8.83, 3.779, 1.073], [9.366, 7.389, 3.993], [3.048, 0.427, 10.939], [1.853, 2.561, 3.212], [6.634, 7.939, 2.485], [10.533, 5.011, 2.418], [1.876, 10.068, 6.489], [8.117, 10.203, 4.978], [4.721, 1.926, 10.036], [0.138, 5.458, 10.373], [5.1, 0.24, 7.398], [1.495, 7.521, 6.619], [7.778, 5.034, 3.763], [9.344, 3.239, 7.859], [7.426, 2.669, 2.838], [5.79, 1.198, 1.255], [1.856, 9.157, 0.391], [2.816, 1.894, 8.328], [0.745, 6.801, 4.444], [3.312, 3.96, 9.653], [9.206, 9.78, 2.36], [10.459, 9.461, 5.946], [2.919, 9.145, 4.376], [9.965, 4.772, 5.079], [3.27, 7.524, 9.298], [1.019, 1.74, 10.308], [0.381, 0.283, 4.337], [1.51, 10.52, 8.854], [9.802, 7.216, 1.006], [2.728, 0.201, 2.723], [7.32, 7.752, 5.426], [7.388, 4.813, 6.847], [3.279, 5.696, 0.35]], "Sn": [[4.87, 4.947, 10.626], [8.506, 8.949, 6.69], [3.131, 5.913, 2.374], [5.517, 8.265, 0.93], [7.915, 8.737, 3.657], [7.346, 2.445, 0.762], [6.049, 4.177, 3.118], [1.667, 0.711, 7.282], [1.621, 5.62, 5.827], [2.564, 9.404, 2.3], [4.724, 0.661, 2.871], [10.899, 7.034, 2.719], [1.081, 10.84, 10.771], [8.441, 6.042, 5.443], [9.87, 5.302, 0.456], [10.697, 3.34, 6.355], [5.218, 8.153, 8.808], [7.006, 0.09, 8.126], [2.098, 8.66, 8.124], [4.819, 2.183, 8.022], [9.272, 3.637, 3.334], [5.042, 0.061, 10.941], [0.944, 8.787, 5.071], [3.954, 10.36, 5.777]], "W": [[0.769, 1.213, 2.865], [7.845, 3.883, 8.556], [2.742, 2.368, 10.46], [8.91, 10.268, 0.661], [5.203, 5.21, 6.757]]}}, "structure_relaxed_by_dft": {"cubic_cell_side_angstrom": 11.179, "positions_angstrom": {"In": [[3.159, 2.97, 4.814], [10.5, 6.321, 8.592], [9.739, 0.294, 5.53], [1.721, 6.992, 10.807]], "O": [[4.658, 3.329, 6.408], [9.204, 7.076, 7.114], [3.754, 7.818, 1.935], [8.6, 5.292, 9.458], [9.431, 2.308, 5.043], [8.541, 0.775, 0.822], [10.438, 2.132, 2.622], [3.445, 5.595, 6.837], [7.467, 9.244, 0.257], [4.758, 2.6, 3.532], [8.802, 10.848, 7.422], [1.417, 3.537, 5.762], [6.814, 0.258, 10.033], [0.249, 5.049, 7.288], [6.892, 9.172, 8.047], [4.947, 9.312, 10.372], [4.033, 8.99, 7.298], [1.361, 6.619, 1.7], [2.839, 5.087, 4.174], [11.073, 1.403, 6.95], [5.708, 6.84, 10.55], [4.711, 10.149, 1.562], [5.328, 10.807, 4.406], [5.518, 5.316, 5.008], [0.574, 7.869, 9.223], [2.947, 2.938, 0.856], [10.266, 10.084, 10.666], [7.689, 2.859, 10.014], [5.736, 4.318, 8.689], [5.046, 5.639, 2.369], [6.871, 2.131, 7.718], [0.498, 0.178, 1.373], [0.635, 8.933, 3.025], [5.981, 3.938, 0.745], [5.771, 6.711, 7.549], [3.028, 1.002, 5.719], [8.828, 3.744, 1.059], [9.319, 7.375, 3.981], [3.037, 0.427, 10.885], [1.845, 2.579, 3.2], [6.586, 7.91, 2.503], [10.495, 5.004, 2.417], [1.863, 10.045, 6.465], [8.071, 10.199, 4.985], [4.72, 1.94, 10.002], [0.135, 5.432, 10.357], [5.097, 0.23, 7.385], [1.517, 7.501, 6.596], [7.76, 5.021, 3.747], [9.339, 3.253, 7.863], [7.416, 2.652, 2.834], [5.769, 1.206, 1.239], [1.858, 9.141, 0.374], [2.824, 1.894, 8.296], [0.729, 6.78, 4.44], [3.292, 3.98, 9.61], [9.173, 9.74, 2.363], [10.424, 9.422, 5.921], [2.919, 9.123, 4.356], [9.947, 4.765, 5.08], [3.267, 7.491, 9.27], [1.011, 1.747, 10.271], [0.396, 0.287, 4.342], [1.517, 10.497, 8.822], [9.755, 7.207, 0.994], [2.715, 0.216, 2.706], [7.287, 7.736, 5.43], [7.363, 4.786, 6.821], [3.252, 5.676, 0.353]], "Sn": [[4.85, 4.938, 10.607], [8.489, 8.922, 6.684], [3.11, 5.905, 2.371], [5.501, 8.249, 0.927], [7.866, 8.727, 3.664], [7.337, 2.426, 0.757], [6.038, 4.167, 3.091], [1.668, 0.714, 7.253], [1.616, 5.603, 5.824], [2.545, 9.386, 2.287], [4.716, 0.664, 2.857], [10.855, 7.027, 2.716], [1.072, 10.818, 10.73], [8.412, 6.022, 5.437], [9.827, 5.29, 0.455], [10.673, 3.333, 6.354], [5.207, 8.129, 8.785], [7.008, 0.091, 8.107], [2.095, 8.636, 8.105], [4.824, 2.176, 7.986], [9.251, 3.622, 3.341], [5.027, 0.067, 10.902], [0.944, 8.766, 5.054], [3.955, 10.328, 5.756]], "W": [[0.778, 1.213, 2.858], [7.816, 3.869, 8.543], [2.739, 2.378, 10.411], [8.888, 10.215, 0.654], [5.198, 5.194, 6.732]]}}, "run_times": ["melt and quench on the learned potential PET-MAD-S 1.6 (with VASP's single points, to correct its pressure), 6 runs (98 to 102 atoms): 2,443 to 3,721 s each on 16 vCPUs (AMD EPYC, Intel Xeon).", "r²SCAN+rVV10 relaxation in VASP, 6 runs (98 to 102 atoms): 483 to 3,047 s each on 16 vCPUs (AMD EPYC, Intel Xeon).", "r²SCAN response to a field in VASP, 4 runs (98 atoms): 2,350 to 5,018 s each on 16 vCPUs (AMD EPYC).", "r²SCAN+rVV10 force constants in VASP, 4 runs (98 atoms): 954 to 1,699 s each on 16 vCPUs (AMD EPYC, Intel Xeon).", "r²SCAN+rVV10 elastic constants in VASP, 6 runs (98 to 102 atoms): 1,100 to 2,061 s each on 16 vCPUs (AMD EPYC, Intel Xeon).", "HSE06 levels in VASP, 4 runs (98 atoms): 236 to 516 s each on 16 vCPUs (AMD EPYC, Intel Xeon).", "r²SCAN optical spectrum in VASP, 4 runs (98 atoms): 1,512 to 3,473 s each on 16 vCPUs (AMD EPYC, Intel Xeon)."]}